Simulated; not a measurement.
{"material": "amorphous SiO₂/largely crystalline HfO₂ with an oxide layer of 75% Zr and 25% Ca", "family": "dipole layers between amorphous silica and largely crystalline hafnia", "design": {"dopant": "Zr", "codopant": "Ca", "share": 25}, "added_cations_1e14_per_cm2": {"Ca": 1.81, "Zr": 5.44}, "method": "Learned potentials made this structure. NEP89 quenched the two films, and PET-MAD relaxed them, and then, with every mass set to 25 u, melted the middle of the stack at 5000 K, held it at 3200 K for 4.5 ps, cooled it to 1400 K in 9 ps and then to 100 K, and relaxed it. r²SCAN in our DFT code at 500 eV (PAW, Γ point, dipole correction) then relaxed it for up to 12 steps, towards 0.12 eV/Å. Atoms tagged 0 stayed where the potentials put them, and those tagged 2 moved as one body. The undoped stacks' and crystalline oxides' values were calculated beforehand in our DFT code, with the same PAW files. A threshold shift is the vacuum step of a blank, which is the same stack with a layer of HfO₂, less this stack's.", "check_against_measurements": {"summary": "This method missed its check against measured shifts twice. At first, against the stack with no layer, only three of La, Al, Y, Mg and Sc had the right sign, where four were asked. The blank was brought in after that, and Ti, Ta, Sr and three lanthanides were tried, the last with Y standing in for them in the melt. Differences between layers were then 0.32 V off (root mean square), where 0.25 was allowed and predicting no change gives 0.44. Against the blank, ten of the 11 shifts were too negative, and two of the three measured as positive weren't reproduced. The most negative shift was about twice the largest reported for it, and for the four new elements with negative measured shifts, differences were no better than predicting none. So the check supports a large change's direction, and not its size. Most measured doses are unknown, and two values are inferred from abstracts. The other elements, and the gap, thickness and energy, are unchecked.", "properties": {"threshold shift": {"bar": "missed, with differences between layers 0.32 V off, where 0.25 was allowed and predicting no change gives 0.44, and two of three measured positive shifts not reproduced", "least_change_taken_as_resolved": "0.75 V"}}}, "limits": "There is no silicon channel, gate metal or fixed charge, and the layer was put at the interface by hand. The potentials have no explicit long-range electrostatics. PET-MAD's energies favour large dipoles more than r²SCAN's do, so it probably exaggerates differences between layers. The slab's free faces can set its gap. The melt's height is fixed by an assumed volume for each oxide, which the added thickness mostly repeats.", "zero_of_the_shifts": "The blank only adds HfO₂ to HfO₂, which should shift nothing, yet its vacuum step lies 0.26 ± 0.05 V from that of the stack with no layer, for an unknown cause. So the zero of these shifts is unsure by about that much, and those from the blank were mostly more negative than the measured ones.", "cells": 126, "threshold_shift_V": {"mean": -0.308, "standard_error": 0.065}, "added_thickness_angstrom": {"mean": 2.509, "standard_error": 0.021}, "slab_gap_r2SCAN_plus_HSE06_opening_eV": {"mean": 5.02, "standard_error": 0.047}, "energy_per_cation_from_crystalline_oxide_eV": {"mean": 0.098, "standard_error": 0.031}, "single_cells_shifts_V": [0.21, -0.55, -1.03, -0.12, 0.57, 0.59, -0.02, -1.1, -0.67, -0.51, 0.85, 1.05, -0.62, -0.59, -0.94, -0.05, -1.16, -0.2, 0.36, 1.39, -0.83, -0.05, -0.98, 1.52, -0.84, -0.07, -1.56, -0.89, -0.05, 0.36, -0.53, -1.08, -0.22, 0.01, -1.08, -0.73, -0.2, -0.36, -0.14, -1.35, 0.38, -1.0, -1.47, 1.53, 0.15, 1.47, 0.3, -1.13, -0.2, -0.35, 0.05, -0.14, 0.27, -0.32, -0.36, 0.17, -0.59, 0.02, 0.15, 0.42, 1.32, -0.16, -0.35, -1.02, -0.98, -0.86, -0.51, -0.11, -0.48, -0.33, 1.86, 0.8, -0.56, -0.42, 0.51, -0.84, -1.26, -0.77, -1.14, -0.75, -1.46, -0.45, -0.14, -1.62, -0.7, 0.31, -0.69, -0.04, 0.34, -0.24, 0.13, -0.1, 0.04, -0.63, -1.69, 0.17, -0.95, -1.34, -0.37, -0.9, 1.09, -0.29, -0.58, -0.88, -0.21, 0.09, -0.46, -2.61, 0.69, -1.45, -0.53, -0.79, 0.57, -0.9, -0.2, -0.1, -0.36, -0.61, -0.13, -1.05, 0.35, -0.31, -0.62, -0.36, -0.54, -0.03], "report": "Means over 126 cells, each ± its standard error. Learned potentials melted, quenched and relaxed them, and r²SCAN relaxed their middles further.\nLeft out: 2 because an atom of the melt reached an outer face.\nThreshold shift from the blank: −0.31 ± 0.07 V. Single cells scatter by 0.73 V, with quartiles of −0.82, −0.35 and +0.05 V.\nThat is a dipole of −0.11 ± 0.02 D for each added cation, counted positive where the hafnia's side is positive.\nFrom the stack with no layer, the shift would be −0.05 ± 0.07 V. The check against measurements didn't settle which zero is better.\nFormal ionic charges on the same atoms, with no electronic screening, would give −0.40 ± 0.30 V from the blank.\nIn 4 of the cells, HSE06 at fixed atoms moves the shift by −0.02 ± 0.01 V. That isn't included.\nNo measured shift was compared for Ca.\nNo measured shift was compared for Zr.\nCa: effective coordination number 4.9, with Ca–O bonds of 2.35 Å. Of its oxygens, 51% also bind Si and 47% Hf. Its depths have a standard deviation of 1.8 Å.\nZr: effective coordination number 5.1, with Zr–O bonds of 2.07 Å. Of its oxygens, 37% also bind Si and 57% Hf. Its depths have a standard deviation of 1.8 Å.\nAgainst the stack with no layer, Si–O–Si bridges change by −2.2 ± 0.2 a cell, and oxygens on just one Si by +4.5 ± 0.4. Against the blank, whose HfO₂ itself opens about two bridges, they change by −0.2 ± 0.2 and +0.5 ± 0.4.\nThickness added to the stack with no layer: +2.51 ± 0.02 Å. The melt was held 2.51 Å taller, by an assumed 34.6 Å³ for each added cation with its oxygen, so this thickness mostly repeats an input.\nGap of the whole slab: 5.02 ± 0.05 eV, against 5.09 in the blank. It is r²SCAN's mean of 3.93 eV, plus the 1.09 eV that HSE06 adds in 4 of the cells.\nIn r²SCAN the highest filled state lies 95% on O, with 28% in the two unmelted outer layers. In r²SCAN the lowest empty state lies 38% on O, 30% on Zr, 29% on Hf, with 33% in the two unmelted outer layers. A state's shares are as our DFT code divides it among the atoms, and another division would give other shares.\nEnergy to take in a cation from CaO (space group 225, relaxed in r²SCAN in VASP) and ZrO₂ (space group 14, relaxed in r²SCAN in VASP): +0.10 ± 0.03 eV. It includes what the fast quench leaves in the glass.\nr²SCAN's root mean square force on the melted atoms was 0.17 eV/Å before it relaxed them. The largest force left in a cell has a median of 0.10 eV/Å, and is at most 1.20.", "run_times": ["melt and quench of 2 cells with the learned potential PET-MAD, 64 runs (166 atoms): 1,982 to 6,646 s each on 4 vCPUs (AMD EPYC, Intel Xeon).", "r²SCAN relaxation in our DFT code, 126 runs (166 atoms): 110 to 870 s each on 16 vCPUs (AMD EPYC, Intel Xeon).", "HSE06 single point in our DFT code, 4 runs (166 atoms): 451 to 991 s each on 16 vCPUs (AMD EPYC, Intel Xeon)."]}